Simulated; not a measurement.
{"series": "Sharp joins with PtAl2(110)", "what_changes": "the other conductor, and with it the match of the lattices", "about": "These values are gathered from the members' own records, and the series may have further members that aren't given here. A pair of members is compared in the methods that have both. The methods disagree on it if two put it in opposite orders, each by more than any stated margin, and it's otherwise too close to tell if one is within that margin. Signs are counted likewise. A percentage is null where the mean size is within the margin. Agreement between methods doesn't show that they're right.", "quantities": [{"quantity": "the specific resistance at 300 K, in fΩ m²", "methods_and_checks": ["Landauer transmission at zero bias between perfect leads, by plane-wave DFT, with every method on one structure. The value is 1/G − (1/G₁ + 1/G₂)/2, where G₁ and G₂ are the ballistic conductances of the two leads alone. This method missed its lab check. On sharp joins of 27 pairs of elemental metals, the main method differed from the resistances measured in cold, mostly sputtered multilayers by a factor of 1.8 on average, with 16 too high, and several off by over threefold. A magnet counted by a quarter of the sum of its two spins' resistances. Without the 4 pairs that mix most in those samples the mean factor was 1.6. Where two pairs' measurements differ by over 75%, it ordered them rightly 83% of the time. Through a layer of h-BN it was many orders of magnitude under the one measurement, whose transferred sheet may not have been in clean contact. We found no usable measurement for a conducting liner, a residue or a compound's join."], "members": [{"member": "Cu(111)", "note": "14:3 cells of Cu:PtAl2, with their closest rows 4° apart and strains of up to 2.4%. Other forms, in r²SCAN: 0.449 (0.02 J/m² higher).", "r²SCAN": 0.442, "PBEsol": 0.44, "LAK": 0.441, "PBEsol+SOC": 0.475}, {"member": "Mo(110)", "note": "14:4 cells of Mo:PtAl2, with their closest rows 14° apart and strains of up to 2.5%. Other forms, in r²SCAN: 1.67 (0.01 J/m² higher).", "r²SCAN": 1.62, "PBEsol": 1.56, "LAK": 1.69, "PBEsol+SOC": 1.61}, {"member": "Ru(0001)", "note": "15:4 cells of Ru:PtAl2, with their closest rows 0° apart and strains of up to 1.5%. Other forms, in r²SCAN: 1.53 (0.01 J/m² higher).", "r²SCAN": 1.58, "PBEsol": 1.58, "LAK": 1.56, "PBEsol+SOC": 1.65}], "agreement": {"margin": 0.02, "all methods": {"on_each_member's_sign": {"agree": 3, "disagree": 0}, "on_each_pair's_order": {"agree": 2, "disagree": 1}}, "PBEsol against r²SCAN": {"on_each_member's_sign": {"agree": 3, "disagree": 0}, "on_each_pair's_order": {"agree": 2, "disagree": 0, "too_close_to_tell": 1}, "mean_difference": -0.0207, "mean_absolute_difference_as_percent_of_the_mean_size": 1.7, "mean_absolute_difference_in_changes_between_members_as_percent_of_their_mean_size": 5.1}, "LAK against r²SCAN": {"on_each_member's_sign": {"agree": 3, "disagree": 0}, "on_each_pair's_order": {"agree": 3, "disagree": 0}, "mean_difference": 0.0163, "mean_absolute_difference_as_percent_of_the_mean_size": 2.5, "mean_absolute_difference_in_changes_between_members_as_percent_of_their_mean_size": 7.6}, "PBEsol+SOC against r²SCAN": {"on_each_member's_sign": {"agree": 3, "disagree": 0}, "on_each_pair's_order": {"agree": 2, "disagree": 1}, "mean_difference": 0.031, "mean_absolute_difference_as_percent_of_the_mean_size": 3.1, "mean_absolute_difference_in_changes_between_members_as_percent_of_their_mean_size": 6.8}}}, {"quantity": "the work of adhesion (the least, where several interfaces were parted), in J/m²", "methods_and_checks": ["Plane-wave DFT, at 0 K, with the other methods as single points. Works of adhesion missed our lab check, on 12 similar pairs, nearly all with Cu. Clean cells at 0 K differed from the measurements, most of which were made hot, by 99% of their size on average (10 too high)."], "members": [{"member": "Cu(111)", "note": "14:3 cells of Cu:PtAl2, with their closest rows 4° apart and strains of up to 2.4%.", "r²SCAN": 2.57, "PBEsol": 2.71, "RPBE": 1.91}, {"member": "Mo(110)", "note": "14:4 cells of Mo:PtAl2, with their closest rows 14° apart and strains of up to 2.5%.", "r²SCAN": 3.33, "PBEsol": 3.58, "RPBE": 2.77}, {"member": "Ru(0001)", "note": "15:4 cells of Ru:PtAl2, with their closest rows 0° apart and strains of up to 1.5%.", "r²SCAN": 3.87, "PBEsol": 4.17, "RPBE": 3.21}], "agreement": {"margin": 0.05, "all methods": {"on_each_member's_sign": {"agree": 3, "disagree": 0}, "on_each_pair's_order": {"agree": 3, "disagree": 0}}, "PBEsol against r²SCAN": {"on_each_member's_sign": {"agree": 3, "disagree": 0}, "on_each_pair's_order": {"agree": 3, "disagree": 0}, "mean_difference": 0.23, "mean_absolute_difference_as_percent_of_the_mean_size": 7.1, "mean_absolute_difference_in_changes_between_members_as_percent_of_their_mean_size": 12.3}, "RPBE against r²SCAN": {"on_each_member's_sign": {"agree": 3, "disagree": 0}, "on_each_pair's_order": {"agree": 3, "disagree": 0}, "mean_difference": -0.627, "mean_absolute_difference_as_percent_of_the_mean_size": 19.2, "mean_absolute_difference_in_changes_between_members_as_percent_of_their_mean_size": 7.7}}}]}